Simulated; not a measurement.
{"formula": "La6RuAu5", "space_group": "Immm", "property": "relaxed structure and formation energy", "method": {"name": "r²SCAN", "program": "our DFT code", "known_error": "On alloys and other crystals with few anions or none in our tests, it missed measured formation enthalpies by 0.05 eV per atom and volumes by 1.5% on average. Its competing phases and elements may have used any of our builds. Put on one zero, their energies agreed within 0.13 meV per atom in nine of ten, but about one magnetic run in fifty ended in another state."}, "notes": ["A learned potential took the relaxation's first steps, and DFT finished it. No distortion of lower symmetry was looked for, except any that an order of spins or orbitals brings, so the crystal may be unstable against one.", "The values with spin–orbit coupling rest on a further run, with no atom moved. All the others leave it out. In our tests on six compounds, our DFT code and VASP differed by 0.01 eV per atom on average in the coupling's effect on the formation energy.", "The hull is built from a list of measured and predicted phases of these elements, in the same method. Most of those were relaxed by a learned potential and then loosely by DFT, which in a few left the potential's cell as it was.", "In our tests the cohesive energies of 22 transition metals missed by 0.4 eV per atom on average, and a compound carries its elements' errors in proportion.", "The states at the Fermi level are averaged over about 0.1 eV.", "A label such as La1 counts that element's sites, in the structure's order.", "The formation energy is relative to double hcp La, hcp Ru and fcc Au.", "Our list of phases has no other structure of this formula, so none was compared."], "values": {"formation_energy_eV_per_atom": -0.725, "energy_above_hull_meV_per_atom": 73, "cohesive_energy_eV_per_atom": 4.64, "band_gap_eV": 0.0, "states_at_fermi_level_per_eV_per_atom": 0.8, "unenhanced_sommerfeld_coefficient_mJ_per_K2_per_mol_of_atoms": 1.88, "density_g_per_cm3": 10.25, "volume_Å3_per_atom": 25.92, "magnetic_order": "none", "formation_energy_with_spin_orbit_eV_per_atom": -0.737, "band_gap_with_spin_orbit_eV": 0.0, "states_at_fermi_level_with_spin_orbit_per_eV_per_atom": 0.8, "dimensions_of_bonding": 3, "is_polar": false, "nearest_neighbours_Å": {"La–Ru": 3.07, "La–Au": 3.17}, "neighbours": {"La1": "2 Ru at 3.14 Å, 6 Au (2 at 3.30, 2 at 3.36 and 2 at 3.42 Å) and 6 La (1 at 3.44, 4 at 3.63 and 1 at 4.00 Å)", "La2": "1 Ru at 3.07 Å, 7 Au at 3.17 to 3.29 Å and 6 La at 3.57 to 3.96 Å", "Ru": "8 La (4 at 3.07 and 4 at 3.14 Å) [cube]", "Au1": "8 La (4 at 3.17 and 4 at 3.30 Å)", "Au2": "8 La (2 at 3.17, 4 at 3.21 and 2 at 3.42 Å) and 2 Au at 3.50 Å", "Au3": "8 La (4 at 3.27, 2 at 3.29 and 2 at 3.36 Å) and 2 Au at 3.50 Å"}, "shortest_distances_of_other_pairs_Å": {"Ru–Au": 3.72}, "lowest_mixture_of_other_formulas": [{"formula": "La4RuAu3", "space_group": "Pm", "share_of_atoms": 0.667, "formation_energy_eV_per_atom": -0.747, "structure_is_by_analogy": true}, {"formula": "LaAu", "space_group": "Cmcm", "share_of_atoms": 0.333, "formation_energy_eV_per_atom": -0.9, "structure_is_from": "the Materials Project"}], "energy_above_that_mixture_meV_per_atom": 73}, "structure": {"cell": {"a": 5.247, "b": 7.445, "c": 15.925}, "sites": [["La", "4g", 0, 0.2312, 0], ["La", "8l", 0, 0.2602, 0.3428], ["Ru", "2b", 0, 0.5, 0.5], ["Au", "2c", 0.5, 0.5, 0], ["Au", "4i", 0, 0, 0.1854], ["Au", "4j", 0.5, 0, 0.3307]], "relaxed_in": "r²SCAN", "before_relaxation": {"source": "a calculated one from the Alexandria database", "space_group": "Immm", "cell": {"a": 5.273, "b": 7.5, "c": 15.889}, "sites": [["La", "4g", 0, 0.2321, 0], ["La", "8l", 0, 0.2598, 0.3421], ["Ru", "2b", 0, 0.5, 0.5], ["Au", "2c", 0.5, 0.5, 0], ["Au", "4i", 0, 0, 0.182], ["Au", "4j", 0.5, 0, 0.3327]]}}, "notes_on_the_results": {"notes": ["No lower state came from starting with parallel or opposed spins."]}, "run_times": {"relaxation_and_ground_state": ["The learned potential PET-MAD, first guess at the structure, which DFT may not use (12 atoms): 11 s on 4 vCPUs (AMD EPYC).", "Our DFT code, r²SCAN single point, 12 runs (12 atoms): from 19 s (120 k-points, light settings) to 1.9 min (120 k-points, spin-polarised, light settings) on 4 vCPUs, summing to 9.8 min.", "Our DFT code, r²SCAN single point, 4 runs: from 15 s (12 atoms, 320 k-points) to 45 s (24 atoms, 60 k-points, spin-polarised, light settings) on 16 vCPUs, summing to 1.8 min.", "Our DFT code, r²SCAN relaxation (12 atoms, 135 k-points, 6 steps): 14 s on 16 vCPUs (AMD EPYC).", "Our DFT code, r²SCAN single point with band energies (12 atoms, 144 k-points, bands at 136 k-points): 20 s on 16 vCPUs (AMD EPYC).", "Our DFT code, r²SCAN single point with density of states (12 atoms, 72 k-points, 576-point k-mesh for the density of states): 14 s on 16 vCPUs (AMD EPYC).", "Our DFT code, r²SCAN+SOC single point with density of states (12 atoms, 72 k-points, 576-point k-mesh for the density of states): 56 s on 16 vCPUs (AMD EPYC).", "Together these used 97 vCPU-minutes."]}}